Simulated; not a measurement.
{"formula": "Ba2(BO3)Br", "space_group": "P-3m1", "property": "point defect", "of": {"defect": "Pr on Ba's site", "site": ["Ba", "2d", "1/3", "2/3", 0.0733]}, "method": {"name": "HSE06 supercell at one k-point, with the atoms held where r²SCAN left them after a search in PBEsol, and corrected for its size, with the 4f electrons of Pr held in the core, as many as Pr³⁺ has", "program": "VASP 6.6.1, with our DFT code for the band gap and the permittivities, and pydefect 0.10.1 for the correction", "known_error": "This sort of defect wasn't checked systematically, but donors' levels deeper than 0.1 eV were 0.3 eV from measured ones on average, and anion vacancies' 0.5 eV; any level at which the 4f shell of Pr gains or loses an electron is missing, and so is any charge that needs one."}, "notes": ["Charges from +1 to −1 were calculated, in a supercell of 56 atoms whose images lie 11.1 Å apart. There, at one mean-value k-point, away from Γ, VASP relaxed twelve defect structures with PBEsol, and then, with r²SCAN, the best at each charge that the defect held. A relaxation stops, often at its first step in the second functional, once it is predicted to gain under 4 meV more in the first or 8 meV in the second, and that gain is counted. One that runs out of steps may have up to 50 meV left. The size correction (after Kumagai and Oba) uses a static permittivity of 7.5 to 9.5 by axis. Of two sites it is on the one that is lowest at a charge of +1, by 0.10 eV in PBEsol. Its other charges were started only there, and on another site its levels may differ.", "Only the nearest neighbours are listed, so longer bonds may be left out.", "The remaining notes are on the crystal's structure and ground state.", "The gap in r²SCAN is typically 20 to 30% too narrow, by our tests."], "caution": "Some of these results are doubtful; see the notes after them.", "structure": {"cell": {"a": 5.527, "c": 11.089}, "sites": [["Ba", "2d", "1/3", "2/3", 0.0733], ["Ba", "2d", "1/3", "2/3", 0.7019], ["B", "2c", 0, 0, 0.1322], ["O", "6i", 0.1449, 0.8551, 0.8681], ["Br", "2d", "1/3", "2/3", 0.3874]], "relaxed_in": "r²SCAN", "starting_structure": "a calculated one from the Open Quantum Materials Database"}, "values": {"host_band_gap_eV": 4.89, "stable_charges": [1, 0], "further_charges_may_be_stable": true, "transition_levels": [{"charges": "+1/0", "above_valence_band_eV": null, "below_conduction_band_eV": null}]}, "ground_state": {"method": "r²SCAN", "program": "our DFT code", "energy_above_hull_meV_per_atom": 0, "magnetic_order": "none"}, "notes_on_the_results": {"notes": ["VASP then ran HSE06 on three of the defect's structures and on the perfect cell, with the atoms held. Those are the states that were stable in r²SCAN or might become so, and the hybrid hasn't tested any other charge. The valence-band top is the perfect cell's highest level, moved by r²SCAN's step from its k-point to the true top, and the gap of 4.9 eV is HSE06's by our DFT code.", "As the Fermi level rises through the gap, the defect's charge goes from +1 to 0. (+1/0) isn't settled: at a charge of 0, the study in r²SCAN, with self-interaction taken out, traps its electron, and the hybrid binds it less than that study does, and by under 0.6 eV if at all, on a structure from that study. It isn't known whether the defect can turn negative.", "Counting from the valence-band top, the study from r²SCAN's energies, in the same gap, has (+1/0) at 4.28 eV. That study's energy at a charge of 0 isn't plain r²SCAN's, whose self-interaction tends to spread a carrier. The trapped electron's energy is taken from its orbital, as calculated in the same structure without that carrier.", "At a charge of +1, it has 9 O at 2.67 to 2.71 Å, 3 B at 3.15 Å and 1 Br at 3.41 Å, where Ba had 9 O at 2.85 to 2.90 Å, 3 B at 3.26 Å and 1 Br at 3.48 Å.", "With self-interaction taken out, the study in r²SCAN traps an electron 0.60 eV from the conduction-band bottom, at a charge of 0. Methods can differ by half an eV or more on such a carrier, even on one structure.", "The 4f electrons of Pr are held in the core, so any band edge, level or trapping that they would bring is left out. At a charge of −1 the extra electrons spread widely from each of the search's usual starting structures that settled in PBEsol, whose conduction band lies too low. So four distorted starting structures were relaxed again at a k-point where that band lies 0.31 eV higher. The lowest structure that kept those electrons localised was relaxed in r²SCAN at the usual k-point, but gave no such state there. A DX centre isn't ruled out.", "These further numbers aren't settled. A state at a charge of 0 isn't counted, since a carrier is bound less than in r²SCAN with its self-interaction taken out. If it is counted, then by HSE06's own states, at +1 and 0, (+1/0) lies 0.21 eV below the conduction-band bottom. At a charge of 0 another structure lies 0.03 eV lower, but there a carrier has a wide orbital, which in so small a cell gains too much by exchange with itself.", "No starting structure put a second electron into the first one's distortion, so a state with two may lie lower than any here, which would deepen its level or add one.", "HSE06 often makes so wide a gap too narrow, by a few tenths of an eV or, in the widest, by over 2 eV, so levels may lie further from one edge or both than is given, and one just inside the true gap may be missed."]}, "run_times": {"this_property": ["Our DFT code, r²SCAN single point (14 atoms, 36 k-points): 6 s on 4 vCPUs (Intel Xeon).", "Our DFT code, HSE06 single point with band energies (14 atoms, 36 k-points, bands at 1 k-point): 27 s on 16 vCPUs (Intel Xeon).", "Our DFT code, r²SCAN single point with band energies (14 atoms, 81 k-points, bands at 4 k-points): 6 s on 4 vCPUs (Intel Xeon).", "Our DFT code, r²SCAN DFPT Γ-point phonons, permittivity and Born charges with their ground state (14 atoms, 36 k-points, further k-points of its own for the field's response): 22 s on 16 vCPUs (AMD EPYC).", "pydefect, finite-size charge corrections, 19 runs: 2 to 4 s each on 4 vCPUs, summing to 51 s.", "Its runs, timed or not, include those on the perfect crystal, and the semilocal search for the defect's structures."]}}